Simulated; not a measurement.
{"formula": "Mg6InAl", "space_group": "P4/mmm", "property": "relaxed structure and formation energy", "method": {"name": "r²SCAN", "program": "dft", "known_error": "On alloys and other crystals with few anions or none in our tests, it missed measured formation enthalpies by 0.05 eV per atom and volumes by 1.5% on average. Its competing phases and elements may have used any of our builds. Put on one zero, their energies agreed within 0.13 meV per atom in nine of ten, but about one magnetic run in fifty ended in another state."}, "notes": ["A learned potential took the relaxation's first steps, and DFT finished it. No distortion of lower symmetry was looked for, except any that an order of spins or orbitals brings, so the crystal may be unstable against one.", "The hull is built from a list of measured and predicted phases of these elements, in the same method. Most of those were relaxed by a learned potential and then loosely by DFT, which in a few left the potential's cell as it was.", "The states at the Fermi level are averaged over about 0.1 eV.", "A label such as Mg1 counts that element's sites, in the structure's order.", "The formation energy is relative to hcp Mg, tetragonal In and fcc Al.", "Our list of phases has no other structure of this formula, so none was compared."], "values": {"formation_energy_eV_per_atom": -0.052, "energy_above_hull_meV_per_atom": 9, "cohesive_energy_eV_per_atom": 2.08, "band_gap_eV": 0.0, "states_at_fermi_level_per_eV_per_atom": 0.38, "unenhanced_sommerfeld_coefficient_mJ_per_K2_per_mol_of_atoms": 0.9, "density_g_per_cm3": 2.78, "volume_Å3_per_atom": 21.44, "magnetic_order": "none", "dimensions_of_bonding": 3, "is_polar": false, "nearest_neighbours_Å": {"Mg–Al": 3.07, "Mg–Mg": 3.07, "Mg–In": 3.12}, "neighbours": {"Mg1": "4 In at 3.12 Å and 8 Mg at 3.17 Å [cuboctahedron]", "Mg2": "8 Mg at 3.07 Å and 4 Al at 3.12 Å [cuboctahedron]", "Mg3": "8 Mg (2 at 3.07, 4 at 3.12 and 2 at 3.17 Å), 2 Al at 3.07 Å and 2 In at 3.17 Å [cuboctahedron]", "In": "12 Mg (4 at 3.12 and 8 at 3.17 Å) [cuboctahedron]", "Al": "12 Mg (8 at 3.07 and 4 at 3.12 Å) [cuboctahedron]"}, "lowest_mixture_of_other_formulas": [{"formula": "Mg3In", "space_group": "Pm-3m", "share_of_atoms": 0.5, "formation_energy_eV_per_atom": -0.111, "structure_is_from": "the Materials Project"}, {"formula": "Mg3Al2", "space_group": "P4_132", "share_of_atoms": 0.312, "formation_energy_eV_per_atom": -0.018, "structure_is_from": "OQMD"}, {"formula": "Mg", "share_of_atoms": 0.188}], "energy_above_that_mixture_meV_per_atom": 9}, "structure": {"cell": {"a": 4.408, "c": 8.827}, "sites": [["Mg", "1a", 0, 0, 0], ["Mg", "1b", 0, 0, 0.5], ["Mg", "4i", 0, 0.5, 0.2574], ["In", "1c", 0.5, 0.5, 0], ["Al", "1d", 0.5, 0.5, 0.5]], "relaxed_in": "r²SCAN", "before_relaxation": {"source": "a calculated one from the Alexandria database", "space_group": "P4/mmm", "cell": {"a": 4.456, "c": 8.813}, "sites": [["Mg", "1a", 0, 0, 0], ["Mg", "1b", 0, 0, 0.5], ["Mg", "4i", 0, 0.5, 0.2584], ["In", "1c", 0.5, 0.5, 0], ["Al", "1d", 0.5, 0.5, 0.5]]}}, "notes_on_the_results": {"notes": ["The relaxed crystal is itself among the listed phases, one from Alexandria.", "No moments survive from a start with parallel spins."]}, "run_times": {"relaxation_and_ground_state": ["The learned potential PET-MAD, first guess at the structure, which DFT may not use (8 atoms): 12 s on 4 vCPUs (AMD EPYC).", "r²SCAN single point, 3 runs (8 atoms): from 7 s (192 k-points, light settings) to 11 s (192 k-points, spin-polarised, light settings) on 4 vCPUs (AMD EPYC), summing to 29 s.", "r²SCAN relaxation, 2 runs (8 atoms, 216 k-points): 13 s (4 steps) and 31 s (7 steps) on 4 vCPUs (Intel Xeon).", "r²SCAN relaxation (8 atoms, 512 k-points, 6 steps): 7 s on 16 vCPUs (AMD EPYC).", "r²SCAN single point with band energies (8 atoms, 294 k-points, bands at 144 k-points): 5 s on 16 vCPUs (AMD EPYC).", "Together these used 8.9 vCPU-minutes."]}}